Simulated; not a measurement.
{"formula": "In2Po5", "space_group": "C2/m", "property": "effective masses", "method": {"name": "r²SCAN+rVV10 without spin–orbit coupling or phonons, as the bare bands' conductivity masses, averaged over each edge's carriers at 300 K", "program": "The DFT code and BoltzTraP2 26.3.1", "known_error": "Our tests don't cover masses that fail their checks, or that are from a gap under 0.1 eV."}, "notes": ["The remaining notes are on the crystal's structure and ground state.", "Nearly all the compounds of Po from which the hull is built are copies of like elements' compounds, so a missing competing phase is likelier than usual.", "Without spin–orbit coupling, the gap in r²SCAN+rVV10 of a compound of Pb, Bi or Po can be far wider than the real one, as it is in PbTe and Bi₂Te₃.", "With spin–orbit coupling a gap in r²SCAN+rVV10 is usually too narrow, so it needn't be nearer the real one than the gap without."], "caution": "Some of these results are doubtful; see the notes after them.", "values": {"electron_mass_mₑ": null, "hole_mass_mₑ": null}, "structure": {"cell": {"a": 13.767, "b": 4.483, "c": 10.175, "beta": 124.05}, "sites": [["In", "4i", 0.3825, 0, 0.597], ["Po", "2a", 0, 0, 0], ["Po", "4i", 0.1795, 0, 0.6248], ["Po", "4i", 0.3944, 0, 0.1084]], "relaxed_in": "r²SCAN+rVV10", "starting_structure": "a guess, made by putting other elements into another crystal's structure, with its cell estimated from like compounds, by learned potentials and a fit to DFT's volumes"}, "ground_state": {"method": "r²SCAN+rVV10", "program": "dft", "energy_above_hull_meV_per_atom": 0, "magnetic_order": "none"}, "notes_on_the_results": {"notes": ["Carrier masses, by BoltzTraP2 on the DFT code's bands in r²SCAN+rVV10 without spin–orbit coupling, whose gap is 0.57 eV. They are averaged over the carriers in all of a band edge's valleys at 300 K, with one relaxation time. Below, k is in the reciprocal axes of the conventional cell. The figures in these notes are only a guide, and aren't given as values.", "Electrons, whose edge lies at a point near k = (0.49, 0, −0.3): 0.070 mₑ along b, 0.10 at 15° from c and 0.17 at 15° from the normal to the bc plane, with a harmonic mean of 0.10. Within the layers the mass runs from 0.070 mₑ along b to 0.14 at 8° from the normal to the ab plane, with a harmonic mean of 0.093. Their band comes within 0.02 eV of that edge at the zone-boundary point k = (1, 0, −0.5). Their density-of-states mass, with all bands and valleys, is 0.16 mₑ. At the edge's own wavevector, the next band lies 0.87 eV higher. Among the states within 0.1 eV of the edge, that vertical distance falls to about 0.35 eV.", "Holes, whose edge lies at a point near k = (0.22, 0, 0.39): 0.31 mₑ along b, 0.43 at 7° from c and 0.95 at 7° from the normal to the bc plane, with a harmonic mean of 0.46. Within the layers the mass runs from 0.31 mₑ along b to 0.52 at 8° from the normal to the ab plane, with a harmonic mean of 0.39. Their density-of-states mass, with all bands and valleys, is 1.13 mₑ. At the edge's own wavevector, the next band lies 0.47 eV lower. Among the states within 0.1 eV of the edge, that vertical distance falls to about 0.02 eV.", "The interpolation failed our checks on a uniform k-mesh of 200 points, so these masses are from one of 540, with any finer points near the band edges.", "These masses aren't settled, since they fail our usual checks: an interpolated band edge lies 88 meV from the calculated one."]}, "run_times": {"this_property": ["r²SCAN+rVV10 single point with band energies, 15 runs (7 atoms, 108 k-points): from 21 s (bands at 261 k-points) to 22 min (bands at 2,124 k-points) on 16 vCPUs, summing to 36 min.", "r²SCAN+rVV10 single point with band energies, 2 runs (7 atoms, 108 k-points, bands at 2 k-points): 53 to 56 s each on 4 vCPUs (Intel Xeon).", "BoltzTraP2, band interpolation and Boltzmann transport (7 atoms, 5 bands, 751 irreducible k-points): 41 s on 4 vCPUs (AMD EPYC).", "BoltzTraP2, band interpolation and Boltzmann transport (7 atoms, 5 bands, 2,172 irreducible k-points): 2.5 min on 32 vCPUs (AMD EPYC).", "Together these used 11 vCPU-hours."]}}